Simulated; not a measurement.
{"formula": "Sc0.25Zr0.75Au3", "space_group": "Pmmn", "property": "random alloy", "of": {"alloy": "Sc1-xZrxAu3", "x": 0.75}, "method": {"name": "r²SCAN on a special quasirandom cell of 64 atoms, at 0 K and without the entropy of mixing", "program": "The DFT code, and icet 4.0 for the arrangement", "known_error": "We have no test on such alloys, and in our tests on eight alloys of two metals, the mixing energy missed the measured or fitted one by 17 meV per atom on average, and by 48 in Cu–Au."}, "notes": ["Neither end member was found to have moments, and the cell was calculated without spin.", "The cell holds only 4 Sc atoms, so it is a rough stand-in for a random alloy.", "The distances are means over each shared site's 12 nearest atoms.", "The formation energy is relative to hcp Sc (ferromagnetic in r²SCAN, unlike the real metal; the moments lower that metal by about 40 meV per Sc atom), ω-Zr (lower in r²SCAN than its usual form) and fcc Au."], "structure": {"origin_choice": 2, "cell": {"a": 4.848, "b": 6.075, "c": 4.94}, "sites": [[{"Sc": 0.25, "Zr": 0.75}, "2a", 0.25, 0.25, 0.1585], ["Au", "2b", 0.25, 0.75, 0.1587], ["Au", "4e", 0.25, 0.5032, 0.6635]], "relaxed_in": "r²SCAN", "starting_structure": "one between the relaxed ScAu3 and ZrAu3, both begun in the structure of ScAu3, which is a calculated one from the Materials Cloud three-dimensional crystals database, as copied in the data set Massive Atomic Diversity"}, "values": {"mixing_energy_meV_per_atom": -0.7, "interaction_parameter_eV_per_shared_site": -0.015, "formation_energy_eV_per_atom": -0.582, "density_g_per_cm3": 15.31, "volume_Å3_per_atom": 18.19, "volume_above_vegards_law_percent": 0.0, "mean_nearest_neighbour_distances_Å": {"Sc–Au": 2.95, "Zr–Au": 2.95}}, "ground_state": {"method": "r²SCAN", "program": "dft", "energy_above_hull_meV_per_atom": 2}, "notes_on_the_results": {"notes": ["The mixing energy takes the end members on the cell's own k-points, and would be −1.1 meV per atom with them on their usual meshes. In our tests on small cells of metals, the k-points left errors of up to 4 meV per atom in the mixing energy.", "The structure is the supercell's average, in ScAu3's symmetry, and the atoms lie up to 0.02 Å from its sites. A learned potential took the relaxation's first steps, and DFT finished it."]}, "run_times": {"this_property": ["r²SCAN single point, 9 runs (8 atoms): from 5 s (250 k-points, light settings) to 20 s (588 k-points) on 4 vCPUs (AMD EPYC), summing to 99 s.", "r²SCAN single point, 4 runs (16 atoms, spin-polarised, light settings): from 10 s (108 k-points) to 15 s (5×5×5 k-mesh) on 16 vCPUs (AMD EPYC), summing to 50 s.", "r²SCAN relaxation, 2 runs (8 atoms, 5 steps): 7 s (256 k-points) and 13 s (588 k-points) on 16 vCPUs (AMD EPYC).", "r²SCAN single point with band energies (8 atoms, 300 k-points, bands at 270 k-points): 9 s on 16 vCPUs (AMD EPYC).", "r²SCAN single point with density of states (8 atoms, 180 k-points, 1,440-point k-mesh for the density of states): 8 s on 16 vCPUs (AMD EPYC).", "r²SCAN+SOC single point with density of states (8 atoms, 180 k-points, 1,440-point k-mesh for the density of states): 32 s on 16 vCPUs (AMD EPYC).", "The learned potential PET-MAD, first guess at the structure, which DFT may not use (8 atoms): 14 s on 4 vCPUs (AMD EPYC).", "r²SCAN single point, 10 runs (8 atoms): from 10 s (240 k-points, light settings) to 25 s (200 k-points, spin-polarised, light settings) on 4 vCPUs (AMD EPYC), summing to 2.6 min.", "r²SCAN single point, 7 runs: from 9 s (16 atoms, 108 k-points, spin-polarised, light settings) to 4.8 min (64 atoms, 96 k-points) on 16 vCPUs (AMD EPYC), summing to 6.8 min.", "r²SCAN relaxation, 2 runs: 8 s (8 atoms, 240 k-points, 5 steps) and 4.0 min (64 atoms, 48 k-points, 4 steps) on 16 vCPUs (AMD EPYC).", "r²SCAN single point with band energies (8 atoms, 300 k-points, bands at 264 k-points): 9 s on 16 vCPUs (AMD EPYC).", "The learned potential PET-MAD, relaxations of the shaken end members, with the choice of their supercell (64 atoms): 26 s on 4 vCPUs (AMD EPYC).", "icet and the learned potential PET-MAD, search for a special quasirandom structure, and its relaxation to start DFT from (64 atoms): 23 s on 4 vCPUs (AMD EPYC).", "Together these used 3.8 vCPU-hours.", "Of these, the runs added for a random alloy's supercell (methods run: r²SCAN, a learned potential) used 3.7 vCPU-hours.", "A calculation may also rest on runs that weren't added for it.", "Its runs, timed or not, include those on its pure end members."]}}